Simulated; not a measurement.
{"formula": "AgCoF6", "space_group": "P-1", "property": "Bader charges", "method": {"name": "r²SCAN+U+rVV10 (U = 2.3 eV on Co), with Bader's analysis of the density", "program": "our DFT code", "known_error": "In our tests on over 100 crystals, our DFT code's and VASP's mean charges of an element differed by 0.01 e in the median, and by about 0.3 e at most, in perchlorates, where our DFT code's match a calculation with all the electrons."}, "notes": ["Sites are numbered by element in the order of the structure's list, and are given only where an element's atoms differ by 0.05 e or more.", "A Bader charge is not an oxidation state: in a salt it's usually smaller, and in an alloy it also counts how the atoms share the space.", "Our own script averages the atoms' charges, and gives any maximum of the density on a bond between two like atoms of a non-metal or metalloid to those atoms.", "The remaining notes are on the crystal's structure and ground state.", "In our tests on five chlorides and bromides, the gap in r²SCAN with a U was up to 1.5 eV too narrow. We have tested no fluoride, whose gap may be several eV too narrow.", "r²SCAN+U+rVV10 can choose the wrong magnetic order, or give one to a crystal that really has none."], "structure": {"cell": {"a": 4.846, "b": 4.898, "c": 5.343, "alpha": 64.71, "beta": 89.09, "gamma": 63.6}, "sites": [["Ag", "1a", 0, 0, 0], ["Co", "1f", 0.5, 0, 0.5], ["F", "2i", 0.1056, 0.1456, 0.2536], ["F", "2i", 0.2424, 0.1749, 0.7477], ["F", "2i", 0.456, 0.4161, 0.2861]], "relaxed_in": "r²SCAN+U+rVV10 (U = 2.3 eV on Co)", "starting_structure": "a calculated one, made by putting other elements into a structure from the Materials Project or the Crystallography Open Database and relaxing it with the learned potential PET-OMat"}, "values": {"mean_charges_e": {"Ag": 1.58, "Co": 1.99, "F": -0.6}, "charges_of_unlike_sites_e": {"F1": -0.58, "F2": -0.58, "F3": -0.63}, "mean_basin_volumes_Å3": {"Ag": 13.1, "Co": 7.3, "F": 13.3}}, "ground_state": {"method": "r²SCAN+U+rVV10", "program": "our DFT code", "energy_above_hull_meV_per_atom": 14, "magnetic_order": "antiferromagnetic"}, "run_times": {"this_property": ["Our DFT code, r²SCAN+U+rVV10 single point with Bader charges (16 atoms, 216 k-points, spin-polarised): 64 s on 16 vCPUs (AMD EPYC)."]}}